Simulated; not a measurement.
{"formula": "Ag2MgSiS4", "space_group": "I-42m", "property": "Bader charges", "method": {"name": "r²SCAN, with Bader's analysis of the density", "program": "our DFT code", "known_error": "In our tests on over 100 crystals, our DFT code's and VASP's mean charges of an element differed by 0.01 e in the median, and by about 0.3 e at most, in perchlorates, where our DFT code's match a calculation with all the electrons."}, "notes": ["A Bader charge is not an oxidation state: in a salt it's usually smaller, and in an alloy it also counts how the atoms share the space.", "Our own script averages the atoms' charges, and gives any maximum of the density on a bond between two like atoms of a non-metal or metalloid to those atoms.", "The remaining notes are on the crystal's structure and ground state.", "r²SCAN puts Cu's and Ag's filled d levels too high, so such a compound's gap is typically 0.6 to 1.1 eV too narrow, and can close."], "values": {"mean_charges_e": {"Ag": 0.43, "Mg": 1.68, "Si": 2.68, "S": -1.31}, "mean_basin_volumes_Å3": {"Ag": 22.1, "Mg": 6.6, "Si": 5.9, "S": 29.2}}, "structure": {"cell": {"a": 5.467, "c": 11.603}, "sites": [["Ag", "4d", 0, 0.5, 0.25], ["Mg", "2a", 0, 0, 0], ["Si", "2b", 0, 0, 0.5], ["S", "8i", 0.2238, 0.2238, 0.3916]], "relaxed_in": "r²SCAN", "starting_structure": "a calculated one, made by putting other elements into a structure from the Materials Project or the Crystallography Open Database and relaxing it with the learned potential PET-OMat"}, "ground_state": {"method": "r²SCAN", "program": "our DFT code", "energy_above_hull_meV_per_atom": 29, "magnetic_order": "none"}, "run_times": {"this_property": ["Our DFT code, r²SCAN single point with Bader charges (8 atoms, 245 k-points): 9 s on 4 vCPUs (AMD EPYC)."]}}